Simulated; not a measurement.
{"formula": "La4YBi5", "space_group": "I4/m", "property": "electric field gradients and quadrupole couplings", "method": {"name": "r²SCAN+rVV10", "program": "dft", "known_error": "In our tests on 74 crystals, 83 quadrupole couplings of various elements lay typically 10% from the measured ones, and within 25% four times in five, though small ones can be far off."}, "notes": ["The gradients are for atoms at rest. Vzz is the tensor's principal value of largest size. A coupling is the size of eQVzz/h, for the isotope's tabulated quadrupole moment Q (Stone, IAEA, INDC(NDS)-0833, 2021, and for Bi arXiv:2503.19488). A site's number counts its element's sites in the structure's order. The gradients are calculated with harder PAW data than usual, which can change the gradients at elements other than Bi by about a tenth.", "Spin–orbit coupling is left out, which can move the gradients at and beside Bi. In our tests it moved some heavy elements' by next to nothing, and Bi's in Bi₂Se₃ by over half."], "caution": "Some of these results are doubtful; see the notes after them.", "values": {"sites": {"La": {"Vzz_1e21_V_per_m2": 1.2, "asymmetry": 0.03, "isotope": "139La", "quadrupole_coupling_size_MHz": 5.96, "highest_NQR_line_MHz": 1.28}, "Y": {"Vzz_1e21_V_per_m2": 1.96, "asymmetry": 0.0}, "Bi1": {"Vzz_1e21_V_per_m2": 15.0, "asymmetry": 0.0, "Vzz_axis": "along c (towards a neighbouring Y)", "isotope": "209Bi", "quadrupole_coupling_size_MHz": 153, "highest_NQR_line_MHz": 25.5}, "Bi2": {"Vzz_1e21_V_per_m2": 4.78, "asymmetry": 0.23, "Vzz_axis": "at right angles to c (along its bonds to La and Y)", "isotope": "209Bi", "quadrupole_coupling_size_MHz": 48.7, "highest_NQR_line_MHz": 8.09}}}, "structure": {"cell": {"a": 10.371, "c": 6.57}, "sites": [["La", "8h", 0.1999, 0.4025, 0], ["Y", "2a", 0, 0, 0], ["Bi", "2b", 0, 0, 0.5], ["Bi", "8h", 0.0983, 0.7067, 0]], "relaxed_in": "r²SCAN+rVV10", "starting_structure": "a calculated one from the Alexandria database"}, "ground_state": {"method": "r²SCAN+rVV10", "program": "dft", "energy_above_hull_meV_per_atom": 11, "magnetic_order": "none"}, "notes_on_the_results": {"notes": ["By Löwdin's projections, Bi1's p orbital along the axis of Vzz holds 1.32 electrons, and the two across it 1.29 each on average; Bi2's p orbital along the axis of Vzz holds 1.31 electrons, and the two across it 1.29 each on average. These counts move charge from anions to cations, so they compare only between sites with like neighbours, and to about 0.03 electron. In our tests an imbalance of under 0.2 electron followed the gradient poorly.", "At La and Y, a coarser mesh of k-points may change the gradient by up to a quarter, or by 0.04 × 10²¹ V/m² where it is small.", "The remaining notes are on the crystal's structure and ground state.", "Spin–orbit coupling takes the ground state's density of states at the Fermi level from 0.09 to 0.17 per eV per atom."]}, "run_times": {"this_property": ["r²SCAN+rVV10 single point with electric field gradients, 2 runs (10 atoms, 800 eV cutoff): 65 s (648 k-points) and 71 s (1,215 k-points) on 16 vCPUs (AMD EPYC).", "r²SCAN+rVV10 single point (10 atoms, 256 k-points): 16 s on 16 vCPUs (AMD EPYC).", "Together these used 41 vCPU-minutes."]}}